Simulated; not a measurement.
{"material": "amorphous Al₅₀Si₅₀ oxynitride with 38% N", "nominal_atomic_percent": {"Al": 20.24, "N": 22.62, "O": 36.9, "Si": 20.24}, "how_its_cells_were_made": "The learned potential PET-MAD-S 1.6 cooled 6 melts of about 100 atoms (starting temperature 3800 to 4200 K) at 83 to 92 K/ps, with its pressure corrected to DFT's, to 45% of their starting temperature, and then to 300 K in a few ps. VASP, in r²SCAN+rVV10 without spin, then relaxed each glass's atoms and volume at 0 K. Springs kept the hot anions from pairing. So fast a quench leaves more disorder than a real glass has, and the composition may really crystallise or unmix.", "cell": "Number 4 of 6. One cell's values scatter about the glass's.", "atoms_in_the_cell": {"Al": 19, "N": 23, "O": 36, "Si": 21}, "structure": {"method": "A learned potential's quench, last relaxed in r²SCAN+rVV10 by our DFT code.", "cubic_cell_side_angstrom": 10.378, "positions_angstrom": {"Al": [[0.72, 3.9, 5.91], [1.18, 5.99, 4.18], [5.26, 5.6, 10.32], [5.9, 6.69, 2.29], [5.74, 2.48, 0.13], [8.24, 1.45, 10.25], [6.53, 0.25, 7.98], [7.91, 6.04, 8.9], [6.89, 5.67, 5.96], [10.06, 6.53, 7.06], [10.01, 2.31, 7.82], [8.02, 9.12, 1.59], [2.07, 7.45, 1.65], [6.81, 8.16, 4.95], [0.2, 7.43, 9.79], [5.24, 9.0, 0.31], [5.51, 7.74, 7.99], [1.06, 0.1, 8.68], [0.56, 2.51, 0.3]], "N": [[9.28, 9.71, 2.74], [10.16, 7.06, 3.54], [8.5, 10.01, 0.07], [4.97, 5.42, 5.59], [0.56, 6.07, 8.64], [0.47, 3.65, 3.98], [7.99, 9.65, 7.56], [3.59, 9.69, 0.01], [4.7, 3.02, 7.07], [3.74, 8.28, 7.88], [5.28, 7.84, 3.79], [4.16, 0.21, 3.26], [8.48, 1.99, 3.94], [4.07, 2.17, 9.75], [4.88, 2.47, 4.65], [6.94, 9.86, 4.23], [3.1, 3.1, 2.69], [1.82, 8.91, 2.94], [8.69, 4.67, 2.59], [6.2, 9.06, 9.13], [2.52, 3.7, 5.36], [2.73, 0.41, 8.05], [10.3, 0.6, 7.51]], "O": [[10.03, 2.36, 1.74], [3.85, 4.87, 0.67], [7.74, 7.31, 2.14], [2.96, 9.63, 5.48], [7.51, 2.85, 0.79], [10.12, 8.24, 6.82], [2.64, 7.21, 0.01], [1.82, 1.17, 4.05], [9.57, 2.32, 9.51], [6.4, 5.2, 1.34], [6.21, 9.52, 1.73], [4.47, 5.62, 3.01], [0.91, 3.55, 7.72], [7.67, 6.59, 4.52], [9.39, 2.99, 6.33], [8.32, 5.86, 7.21], [6.73, 1.47, 9.26], [1.3, 4.0, 10.31], [5.6, 4.01, 9.46], [7.03, 1.68, 6.34], [1.21, 8.8, 9.17], [5.16, 7.29, 0.8], [8.74, 7.6, 9.39], [8.48, 5.05, 10.17], [0.33, 7.84, 1.16], [0.41, 5.62, 5.77], [2.7, 6.75, 4.69], [5.08, 0.25, 6.78], [7.31, 4.1, 5.34], [2.02, 5.76, 2.41], [9.37, 10.16, 5.24], [6.14, 6.35, 8.9], [3.11, 4.62, 8.48], [6.33, 7.49, 6.46], [5.45, 2.06, 1.82], [1.53, 1.1, 10.14]], "Si": [[5.38, 1.81, 6.11], [2.86, 8.47, 9.37], [0.14, 8.56, 2.76], [5.53, 9.56, 3.28], [4.24, 3.44, 8.65], [8.69, 6.33, 3.2], [2.62, 10.1, 3.92], [1.48, 4.68, 8.86], [8.03, 2.71, 5.45], [3.17, 0.81, 9.66], [3.51, 9.77, 7.0], [7.83, 4.42, 1.11], [1.98, 2.82, 3.98], [9.51, 3.15, 3.06], [4.24, 6.49, 4.47], [3.31, 4.72, 2.12], [9.49, 9.73, 6.78], [4.18, 3.87, 5.64], [8.51, 0.23, 3.98], [7.95, 9.07, 9.15], [4.45, 1.97, 3.04]]}}, "density": {"method": "The volume that VASP's r²SCAN+rVV10 gave after the learned potential's quench.", "known_error": "It was 4% from the measured density (root mean square) in 45 oxide glasses and dense films.", "g_per_cm3": 2.97}, "thermal_conductivity": {"method": "Calculated by the harmonic theory of Allen and Feldman, in r²SCAN+rVV10 without spin, by our plane-wave PAW DFT code. That relaxed the cell's atoms again at its volume, to 0.003 eV/Å, and found its force constants by perturbation theory, at 500 eV and Γ. They were interpolated to 4×4×4 wavevectors, with the long-ranged forces of the Born charges. A mode's diffusivity sums its couplings to the others by the heat flux, and we gave that sum's delta function a Gaussian's standard deviation of 1.7 meV, which is four spacings of the lower half of the modes. The modes have Bose–Einstein statistics, and the structure is frozen at every temperature. Anharmonicity, the long free paths of sound waves, any electrons' heat and a film's interfaces are left out.", "known_error": "It usually reads low, and it failed its check on films. For about 55 bulk oxide glasses at room temperature, it gave a median 0.8 of the measured value, and 0.65 to 1.1 for eight in ten. About a quarter of those were measured as diffusivities, which we multiplied by our own heat capacities. For 19 oxide and nitride films the median was 0.8 too, but that range was 0.5 to 1.6, and it predicted the changes between one laboratory's films no better than assuming none. In–Zn and In–Ga–Zn oxides read 0.45 to 0.75, and no oxide of Hf or Zr could be checked. Other temperatures are nearly unchecked, and the cold values can be much lower still, as Si₃N₄'s was at 100 K.", "cautions": ["Some of these results are doubtful; see the notes after them."], "at_300_k_w_per_m_k": 1.29, "along_x_y_and_z_at_300_k_w_per_m_k": [1.29, 1.29, 1.31], "by_temperature_w_per_m_k": {"100 K": 0.499, "150 K": 0.788, "200 K": 1.01, "250 K": 1.17, "300 K": 1.29, "400 K": 1.45, "500 K": 1.55, "600 K": 1.61}, "notes_on_the_results": {"cautions": ["In this cell, halving or doubling the Gaussian changes the value at 100 K by 13%."]}}, "dielectric_response": {"method": "Perturbation theory in r²SCAN+rVV10 by our DFT code, on a shifted 2×2×2 mesh, with the ions' part from the harmonic modes at Γ. One soft mode can dominate that part in a cell.", "known_error": "These weren't themselves checked against measurements. In 356 oxide cells both constants were a median 2% above those of a method in VASP, whose static constant erred by about 25% against measured oxides. That one was 1.6 to 1.8 times too high for five of nine films with much La or Zr, and only 0.4 to 0.6 of the four highest measured constants, those of Nb₂O₅, SrTa₂O₆, LaLuO₃ and a bismuth borate.", "electronic_dielectric_constant": 3.18, "static_dielectric_constant": 7.38, "mean_born_charges_e": {"Al": 2.8, "N": -2.21, "O": -1.92, "Si": 3.18}}, "run_times": ["r²SCAN+rVV10 relaxation, perturbation theory with a field and Allen–Feldman sums in our DFT code (99 atoms): 396 s on 16 vCPUs (AMD EPYC)."]}